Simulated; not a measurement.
{"formula": "Sc8CN3", "space_group": "R-3m", "property": "electron–phonon coupling and superconductivity", "method": {"name": "Harmonic phonons and their coupling to the electrons by linear response in r²SCAN, without spin–orbit coupling, and then the isotropic Eliashberg equations, with an assumed μ* of 0.13, the conventional value (arXiv:cond-mat/9604124), which we take at the phonons' root mean square energy", "program": "dft", "known_error": "In our tests on 39 superconductors it gave 0.3 to 5.5 times the measured transition temperature, and typically 1.3 times, on 20 its λ was typically 1.5 times the value inferred from experiment, and a few metals that hardly superconduct, or don't, got transitions of up to 12 K."}, "notes": ["The mesh of phonons stands for a supercell 11 Å wide. The electrons' smearing of 0.4 eV, with which the phonons were calculated, can hide a weak charge-density wave. For the sums over the Fermi surface, the phonons and their coupling were interpolated onto a much denser mesh.", "A transition temperature of zero means that none was found down to 0.1 K."], "caution": "Some of these results are doubtful; see the notes after them.", "values": {"electron_phonon_coupling_lambda": 0.27, "lambda_by_the_element_that_moves": {"Sc": 0.2, "C": 0.02, "N": 0.05}, "three_lowest_branches_share_of_lambda_percent": 9, "most_strongly_coupled_share_of_the_zone_that_gives_half_of_lambda_percent": 44, "superconducting_temperature_K": 0.0, "superconducting_temperature_at_other_mu_star_K": {"0.10": 0, "0.16": 0}, "superconducting_temperature_anisotropic_K": 0.0, "sommerfeld_coefficient_with_phonon_enhancement_mJ_per_K2_per_mol_of_formula_units": 20, "states_of_both_spins_at_fermi_level_per_eV_per_atom": 0.57, "plasma_energy_eV": 3.3, "root_mean_square_fermi_speed_1e6_m_per_s": 0.35, "coupling_weighted_logarithmic_mean_phonon_energy_meV": 33, "coupling_weighted_root_mean_square_phonon_energy_meV": 39, "lambda_times_mean_square_phonon_energy_meV2": 400, "phonon_energy_below_which_half_of_lambda_lies_meV": 33, "highest_phonon_energy_meV": 71}, "structure": {"cell": {"a": 6.489, "c": 16.127}, "sites": [["Sc", "6c", 0, 0, 0.2579], ["Sc", "18h", 0.1657, 0.8343, 0.5906], ["C", "3a", 0, 0, 0], ["N", "9e", 0.5, 0, 0]], "relaxed_in": "r²SCAN", "starting_structure": "a calculated one from the Alexandria database"}, "ground_state": {"method": "r²SCAN", "program": "dft", "energy_above_hull_meV_per_atom": 25, "magnetic_order": "none"}, "notes_on_the_results": {"notes": ["With an eighth of the points on the mesh for the Fermi surface, λ comes out 1% lower. The full mesh's density of states is within 3% of the converged one. The phonons' own mesh wasn't refined. The phonons were calculated directly at none of the wavevectors that would double the primitive cell, so an instability there could be missed."]}, "run_times": {"this_property": ["r²SCAN single point (12 atoms, 4×4×4 k-mesh): 4 s on 4 vCPUs (AMD EPYC 9R45).", "r²SCAN single point (12 atoms, 448 k-points): 2 s on one H100 GPU.", "r²SCAN relaxation (12 atoms, 6×6×6 k-mesh, 2 steps): 16 s on 4 vCPUs (Intel Xeon Platinum 8175M).", "r²SCAN DFPT electron–phonon coupling with its ground state, Boltzmann resistivity and Eliashberg equations (12 atoms, 243 k-points, 9-point q-mesh, 4,608-point fine k- and q-mesh): 1.9 h on 60 vCPUs (Intel Xeon).", "Together these used 116 vCPU-hours and 2 s of an H100."]}}